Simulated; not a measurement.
{"formula": "EuAu2(SO4)4", "space_group": "C2/m", "property": "Mössbauer parameters", "of": {"nucleus": "151Eu"}, "method": {"name": "r²SCAN", "program": "dft", "known_error": "In our tests its isomer shifts missed 26 measured ones by 1.3 mm/s on average, of a range of 14."}, "notes": ["The parameters are for atoms at rest. Velocities are for the γ ray of 21.54 keV. The coupling is eQVzz, for the ground level's tabulated quadrupole moment Q of +903 mb (Stone, IAEA, INDC(NDS)-0833, 2021).", "The isomer shift is against EuF₃, from the density at the nucleus by a straight line that is fitted to the measured shifts of 26 sites. It spreads the shifts of Eu(II) about half as widely again as they are measured. For Eu(III) it has held only in oxides and a fluoride. Beside Cl and Br, r²SCAN left that ion partly divalent, and its shift 4 mm/s too low. We haven't compared this nucleus's calculated couplings with measured ones.", "Spin–orbit coupling is left out, which can move the gradients at and beside Eu and Au. In our tests it moved some heavy elements' by next to nothing, and Bi's in Bi₂Se₃ by over half.", "The gradients are those of the magnetic state, whose order, uneven filling of the orbitals or slight distortion can give a site a gradient or an asymmetry that the structure's symmetry forbids.", "In a metal, Eu that is really trivalent or of intermediate valence can come out too nearly divalent, with a shift that is several mm/s too low.", "The remaining notes are on the crystal's structure and ground state.", "r²SCAN can make the volume of a compound of divalent Eu 5% too small. It also binds trivalent Eu too weakly, by about 0.6 eV for each Eu atom beyond its usual error, in our test against measurement.", "r²SCAN can choose the wrong magnetic order in a metal."], "caution": "The crystal's structure or ground state is in some doubt; see the notes after the results.", "values": {"sites": {"Eu": {"isomer_shift_mm_per_s": -6.6, "quadrupole_coupling_mm_per_s": null}}}, "structure": {"cell": {"a": 9.102, "b": 8.991, "c": 8.703, "beta": 109.98}, "sites": [["Eu", "2a", 0, 0, 0], ["Au", "2c", 0, 0, 0.5], ["Au", "2d", 0, 0.5, 0.5], ["S", "8j", 0.1674, 0.2506, 0.7387], ["O", "8j", 0.022, 0.3493, 0.6755], ["O", "8j", 0.1411, 0.1603, 0.8647], ["O", "8j", 0.1753, 0.1563, 0.5987], ["O", "8j", 0.1923, 0.1592, 0.2083]], "relaxed_in": "r²SCAN", "starting_structure": "a guess, made by putting other elements into another crystal's structure, and relaxing or resizing it with learned potentials"}, "ground_state": {"method": "r²SCAN", "program": "dft", "energy_above_hull_meV_per_atom": 0, "magnetic_order": "ferromagnetic", "kind_of_order_is_decided_in_this_method": false}, "notes_on_the_results": {"notes": ["At Eu the calculation gives a quadrupole coupling eQVzz of +3.72 mm/s, from Vzz = +2.96 at 86° to its shortest bond (to O) and η = 0.04, with Vzz in 10²¹ V/m².", "No quadrupole coupling is given as a value, since the f shell isn't half full, and this calculation can't be relied on for which of its orbitals are filled.", "No hyperfine field is given, since in our tests at Eu and Gd its contact part was 3 to 8 times the whole measured field.", "The remaining notes are on the crystal's structure and ground state.", "Its Eu has a moment of about 6 μB, which marks it as trivalent, or nearly so. The real trivalent ion has no moment in its ground state, since its orbital moment, which is left out here, cancels its spin. r²SCAN also puts its one empty majority-spin 4f level at or just above the Fermi level, which closes any real gap or makes it far too narrow.", "The magnetic order is undecided, since the lowest states are too close to rank with confidence.", "The ground state's Fermi level lies about 0.2 eV above a gap of about 0.4 eV, with 1 electron between them for every 23 atoms, and about 0.2 eV below a gap of about 0.3 eV, with 1 hole between them for every 23 atoms. r²SCAN puts europium's filled 4f states too high, which often closes a gap, and then makes its magnetic order unreliable. In that functional the crystal's electrons nearly fill whole bands, so the real one may well be a semiconductor.", "Spin–orbit coupling takes the ground state's density of states at the Fermi level from 0.31 to 0.53 per eV per atom. So large a change may come from a sharp peak, and is then unreliable."]}, "run_times": {"this_property": ["r²SCAN single point with electric field gradients, 2 runs (23 atoms, spin-polarised): 3.4 min (300 k-points) and 3.9 min (600 k-points) on 16 vCPUs (Intel Xeon)."]}}